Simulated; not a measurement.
{"title": "AsH₂C(CH₃)₃(g) + CH₃* → AsHC(CH₃)₃* + CH₄(g), at a surface In atom on InP(001)-2×4 with mixed dimers", "sort": "exchange with a surface group", "process": "epitaxy on InP from the vapour, or its doping, pretreatment or contamination", "equation": "AsH₂C(CH₃)₃(g) + CH₃* → AsHC(CH₃)₃* + CH₄(g)", "surface": "InP(001)-2×4 with mixed dimers: one In–P dimer on a whole layer of paired In atoms. It is clean but for the reacting site. The site is the two atoms of one dimer (In and P), of which the first bears CH₃ and the second H. The step takes place at the first of those two atoms. In the equation, * marks a group on the surface.", "molecules": ["tert-butylarsine"], "series": [{"series": "exchange with a surface group, as the reaction changes (crystal: InP; face: (001)-2×4 with mixed dimers; cover of the other sites: none; other atom's group: H; at a surface In atom)", "what_changes": "the reaction", "here": "AsH₂C(CH₃)₃(g) + CH₃* → AsHC(CH₃)₃* + CH₄(g)"}, {"series": "exchange with a surface group, as the crystal changes (reaction: AsH₂C(CH₃)₃(g) + CH₃* → AsHC(CH₃)₃* + CH₄(g); face: (001)-2×4 with mixed dimers; cover of the other sites: none; other atom's group: H)", "what_changes": "the crystal", "here": "InP, at a surface In atom"}, {"series": "exchange with a surface group, as the face changes (reaction: AsH₂C(CH₃)₃(g) + CH₃* → AsHC(CH₃)₃* + CH₄(g); crystal: InP; cover of the other sites: none; other atom's group: H; at a surface In atom)", "what_changes": "the face", "here": "(001)-2×4 with mixed dimers"}], "method": {"slab": "The slab has 7 atomic layers, and was built at the bulk's r²SCAN+rVV10 lattice constants. Its lowest two layers are held, as is the underside's ending of H on three dangling bonds in four. The top's reconstruction and cover were chosen, and weren't tested against others. For this record DFT relaxed all but the 56 held atoms of the slab's 129 (In₅₀P₅₀CH₂₈), in a periodic cell of 16.65 by 16.65 Å at 90° (2.77 nm²) that is 27.5 Å high.", "dft": "Plane-wave PAW DFT in our DFT code, with a cutoff of 510 eV (around which the plane waves fade out), the single k-point (0.25, 0.25), Gaussian smearing of 0.02 eV and a dipole correction. Each gas is one molecule in a box, at the same cutoff. Structures were converged on r²SCAN+rVV10's own forces, to 0.03 eV/Å unless a doubt says otherwise, by our optimiser, in which a learned potential only chooses the next point. Each energy is then a single point with a search for lower electronic states, magnetic ones included. The values in HSE06-D3(BJ), rev-vdW-DF2 and RPBE are such single points on r²SCAN+rVV10's structures, and not those methods' own minima or saddles. RPBE has no dispersion term, so can put a state that dispersion binds, as it does a large adsorbed molecule, far too high.", "search": "Paths were searched with the potential PET-MAD (PET-MAD-S 1.6, learned from r²SCAN without spin), with D3(BJ) added. From 1 choice of reacting atoms it relaxed 112 poses with the bonds half made, tried to climb from 16 of them to saddles, and drove the bonds from 10 other starts, and found 9 paths, repeats included. 3 of the lowest paths were then tried in DFT. The record gives one that runs downhill from the gas if there is one, and otherwise the lowest, preferring those without side reactions. Each saddle has a negative curvature in DFT, and was followed down on both sides. A lower path, or another reaction altogether, may exist. Any barrier between the gas and the path's start wasn't searched for in DFT.", "zero_point_terms": "They are harmonic, from the vibrations of 13 atoms at and around the reacting bonds, with all the others held. Each is for r²SCAN+rVV10's own states, and needn't suit a method whose value is between others. None is given for a value whose free molecule isn't wholly among those atoms.", "warnings": "The optimiser's points go through the program's interface for dynamics, which can warn of a trajectory's energy whenever the search jumps to an unrelated structure. A real change of electronic state at a given structure shows against its single point, and is then listed as a doubt."}, "known_errors": ["This sort of step hasn't been checked against measurements. Where 17 of our saddles' energies from the gas were set against experiments, mostly for small molecules on silicon and metals, r²SCAN+rVV10 was off by 0.38 eV on average (70% of their mean size), and too low in 16. On the same structures the error was 0.30 eV (55%) in rev-vdW-DF2, 0.28 eV (51%) in RPBE.", "In 94 random steps of this kind, a second search with two to four times the tries found a path more than 0.1 eV lower, or one with no barrier, in 6, where barriers averaged 1.0 eV. Six slower ones hadn't ended, and neither search can find a mechanism that wasn't among its routes.", "On our structures, mostly of non-metals, VASP's single points repeated 133 of r²SCAN+rVV10's barriers to 0.008 eV on average (1% of their mean size), and 159 reaction energies to 0.012 eV (1%). A finer k-mesh moved such values by under 0.01 eV on average (under 1%), and by 0.17 eV at most.", "Energies are electronic ones, extrapolated to no smearing, with no zero-point, thermal or entropy terms and no spin–orbit coupling. They hold for this slab and coverage, and the slab's size wasn't varied for this case."], "doubts": ["Some of these results are doubtful; see the notes after them."], "reacting_bonds": {"site_and_mechanism": "the molecule's H atom bonds to the surface group's C atom, and the rest of the molecule stays on the surface", "bonds_to_form": ["H144–C126"], "bonds_to_break": ["As130–H144", "In2–C126"], "pairs_that_the_search_drew_together": ["As130–In2"]}, "outcome": "One saddle was found on the path.", "values": [{"quantity": "barrier"}, {"quantity": "saddle's energy from the gas"}, {"quantity": "reverse barrier"}, {"quantity": "largest rise"}, {"quantity": "adsorption energy", "definition": "The energy of the adsorbed complex less that of the reactants apart. It's negative where the gas binds, before it reacts. Only places near the reacting sites were searched.", "eV": {"r²SCAN+rVV10": -0.88, "HSE06-D3(BJ)": -1.09, "rev-vdW-DF2": -0.72, "RPBE": 0.07}, "agreement": "The slab's 3 methods with dispersion agree on the sign, and span 0.37 eV, or 42% of r²SCAN+rVV10's value. RPBE, without dispersion, has the opposite sign to r²SCAN+rVV10."}, {"quantity": "reaction energy", "definition": "The energy of the products apart less that of the reactants apart. It's negative where the step releases energy. The surface after was relaxed from this path's end, and may not be in its lowest form.", "eV": {"r²SCAN+rVV10": -1.27, "HSE06-D3(BJ)": -1.51, "rev-vdW-DF2": -1.18, "RPBE": -0.49}, "agreement": "The slab's 3 methods with dispersion agree on the sign, and span 0.33 eV, or 26% of r²SCAN+rVV10's value. RPBE, without dispersion, has the same sign as r²SCAN+rVV10."}, {"quantity": "reaction energy before anything leaves", "definition": "The energy of the path's end less that of the reactants apart.", "eV": {"r²SCAN+rVV10": -1.41, "HSE06-D3(BJ)": -1.66, "rev-vdW-DF2": -1.28, "RPBE": -0.42}, "agreement": "The slab's 3 methods with dispersion agree on the sign, and span 0.38 eV, or 27% of r²SCAN+rVV10's value. RPBE, without dispersion, has the same sign as r²SCAN+rVV10."}, {"quantity": "desorption energy of what leaves", "definition": "The energy of the products apart less that of the path's end. It includes the surface's relaxation afterwards, and no barrier to it was searched for.", "eV": {"r²SCAN+rVV10": 0.14, "HSE06-D3(BJ)": 0.15, "rev-vdW-DF2": 0.1, "RPBE": -0.07}, "agreement": "The slab's 3 methods with dispersion agree on the sign, and span 0.05 eV, or 36% of r²SCAN+rVV10's value. RPBE, without dispersion, has the opposite sign to r²SCAN+rVV10.", "zero_point_term_to_add_eV": {"r²SCAN+rVV10": -0.02}}], "states": {"about": "All of these are r²SCAN+rVV10's, unless a key names another method. An atom's number is its place in the cell, and a bonded neighbour is any atom within about 1.3 times the sum of the covalent radii, which at a saddle can be a mere contact. Energies count from the surface before the step, with any arriving gas far away. An imaginary wavenumber is from DFT's curvature along a direction that the optimiser's model gave, so its size is a lower limit. Stiff vibrations are the harmonic ones above 1300 cm⁻¹, of the atoms around the reacting bonds alone. A slab's gap and edges are those of the whole thin slab at its k-points, surface states and underside included, so they aren't the material's own. Those points omit Γ, so they can overstate even the slab's gap, and serve only to compare states. Where a molecule has no bound empty level, its LUMO is a state of its box. The dipole is the whole cell's, and is positive where its positive end is on top.", "in_order": [{"state": "the surface before the step", "is": "a minimum", "lengths_Å": {"In2–C126": 2.17}, "stiff_vibrations_per_cm": [1451, 1452, 2388, 3040, 3131, 3132], "bonded_neighbours_Å": {"In2": "C126 2.17, P3 2.73, In11 2.84, In10 2.84", "C126": "H129 1.09, H128 1.09, H127 1.09, In2 2.17"}, "bader_charges_e": {"In2": 0.66, "C126": -0.35}, "gap_eV": {"r²SCAN+rVV10": 1.34, "HSE06-D3(BJ)": 1.67}, "band_edges_from_the_vacuum_eV": {"r²SCAN+rVV10": {"highest_filled": -4.63, "lowest_empty": -3.3}, "HSE06-D3(BJ)": {"highest_filled": -4.75, "lowest_empty": -3.08}}, "dipole_e_Å": 0.31}, {"state": "the arriving gas", "is": "a molecule of AsC₄H₁₁", "lengths_Å": {"As130–H144": 1.52}, "stiff_vibrations_per_cm": [2159, 2173], "bonded_neighbours_Å": {"As130": "H145 1.52, H144 1.52, C131 2.01", "H144": "As130 1.52"}, "bader_charges_e": {"As130": 0.73, "H144": -0.27}, "homo_lumo_gap_eV": {"r²SCAN+rVV10": 5.76, "HSE06-D3(BJ)": 5.99}}, {"state": "the adsorbed complex", "is": "a minimum off the path, the lowest that was found with the gas whole, which may lie at another site", "energy_eV": -0.88, "lengths_Å": {"As130–H144": 1.51, "As130–In13": 2.86, "H141–In16": 3.1}, "stiff_vibrations_per_cm": [1451, 1453, 2176, 2198, 2385, 3036, 3128, 3130], "bonded_neighbours_Å": {"In13": "P29 2.61, P33 2.63, As130 2.86, In14 2.93", "In16": "P32 2.60, P36 2.64, In15 2.97", "As130": "H145 1.51, H144 1.51, C131 2.00, In13 2.86", "H141": "C140 1.09", "H144": "As130 1.51"}, "bader_charges_e": {"In13": 0.57, "In16": 0.52, "As130": 0.7, "H141": -0.01, "H144": -0.24, "sum over the atoms from the gas": 0.09}, "gap_eV": {"r²SCAN+rVV10": 1.35, "HSE06-D3(BJ)": 1.69}, "dipole_e_Å": 0.71, "other_bonds_since_the_reactants": "In13–As130 formed"}, {"state": "the path's start", "is": "a minimum", "energy_eV": -0.48, "lengths_Å": {"H144–C126": 3.52, "As130–H144": 1.52, "In2–C126": 2.18, "As130–In2": 4.47}}, {"state": "the saddle", "is": "a saddle", "energy_eV": 0.84, "lengths_Å": {"H144–C126": 1.47, "As130–H144": 1.85, "In2–C126": 2.39, "As130–In2": 3.72}, "angles_deg": {"As130–H144–C126": 165, "In2–C126–H144": 72}, "imaginary_wavenumber_per_cm": 1237, "stiff_vibrations_per_cm": [1316, 1441, 1470, 2131, 2385, 2898, 3058, 3134], "bonded_neighbours_Å": {"In2": "C126 2.39, P3 2.75, In11 2.78, In10 2.83", "C126": "H127 1.09, H128 1.09, H129 1.11, In2 2.39", "As130": "H145 1.52, H144 1.85, C131 2.02, In7 2.86", "H144": "As130 1.85"}, "bader_charges_e": {"In2": 0.59, "C126": -0.37, "As130": 0.28, "H144": 0.12}, "gap_eV": {"r²SCAN+rVV10": 1.21, "HSE06-D3(BJ)": 1.54}, "dipole_e_Å": 0.69, "other_bonds_since_the_reactants": "In7–As130 formed"}, {"state": "the path's end", "is": "a minimum", "energy_eV": -1.41, "lengths_Å": {"H144–C126": 1.09, "As130–H144": 5.87, "In2–C126": 3.23, "As130–In2": 6.63}, "bonded_neighbours_Å": {"In2": "P3 2.68, In11 2.80, In10 2.81", "C126": "H128 1.09, H127 1.09, H144 1.09, H129 1.09", "As130": "H145 1.52, C131 2.02, In7 2.68, In8 2.92", "H144": "C126 1.09"}, "bader_charges_e": {"In2": 0.43, "C126": -0.02, "As130": 0.16, "H144": 0.0}, "gap_eV": {"r²SCAN+rVV10": 1.06, "HSE06-D3(BJ)": 1.38}, "dipole_e_Å": 0.76, "other_bonds_since_the_reactants": "In7–As130 and In8–As130 formed, and In7–In8 parted"}, {"state": "the surface after the step", "is": "a minimum", "lengths_Å": {"As130–In2": 6.64}, "stiff_vibrations_per_cm": [2145, 2392], "bonded_neighbours_Å": {"In2": "P3 2.68, In11 2.81, In10 2.82", "As130": "H145 1.52, C131 2.02, In7 2.68, In8 2.91"}, "bader_charges_e": {"In2": 0.4, "As130": 0.16}, "gap_eV": {"r²SCAN+rVV10": 1.03, "HSE06-D3(BJ)": 1.35}, "band_edges_from_the_vacuum_eV": {"r²SCAN+rVV10": {"highest_filled": -4.24, "lowest_empty": -3.21}, "HSE06-D3(BJ)": {"highest_filled": -4.33, "lowest_empty": -2.98}}, "dipole_e_Å": 0.64, "other_bonds_since_the_reactants": "In7–As130 and In8–As130 formed, and In7–In8 parted"}, {"state": "the leaving gas", "is": "a molecule of CH₄", "lengths_Å": {"H144–C126": 1.09}, "bonded_neighbours_Å": {"C126": "H129 1.09, H127 1.09, H144 1.09, H128 1.09", "H144": "C126 1.09"}, "bader_charges_e": {"C126": 0.02, "H144": -0.01}, "homo_lumo_gap_eV": {"r²SCAN+rVV10": 9.73, "HSE06-D3(BJ)": 10.18}}]}, "structures": {"about": "Positions in Å of the reacting groups and the atoms that hold them, with the vacuum along +z. The slab is periodic in its plane, so two bonded atoms may be printed a cell apart. The minima and saddles are r²SCAN+rVV10's.", "the path's start": "In2 8.40 7.06 16.13; P3 8.39 9.73 15.53; In7 10.34 2.04 14.18; In8 13.35 2.08 14.09; In10 6.23 6.28 14.48; In11 10.55 6.30 14.47; C126 8.47 6.91 18.30; H127 8.47 5.86 18.57; H128 9.37 7.39 18.68; H129 7.59 7.39 18.74; As130 11.61 4.11 17.12; C131 11.58 2.83 18.66; C132 11.79 1.42 18.10; H133 11.76 0.69 18.91; H134 11.01 1.16 17.38; H135 12.76 1.33 17.60; C136 12.66 3.16 19.68; H137 12.61 2.46 20.52; H138 13.66 3.09 19.24; H139 12.54 4.17 20.07; C140 10.20 2.94 19.30; H141 9.40 2.73 18.58; H142 10.11 2.22 20.11; H143 10.03 3.94 19.71; H144 11.61 5.37 17.98; H145 13.12 4.14 16.95", "the saddle": "In2 8.53 6.95 15.80; P3 8.40 9.69 15.54; In7 10.24 2.28 14.56; In8 13.37 2.07 14.23; In10 6.15 6.20 14.45; In11 10.75 6.36 14.25; C126 8.87 6.50 18.13; H127 8.28 5.77 18.69; H128 9.79 6.74 18.66; H129 8.27 7.43 18.17; As130 10.56 4.00 16.82; C131 10.86 2.98 18.54; C132 11.52 1.64 18.22; H133 11.71 1.09 19.15; H134 10.87 1.02 17.59; H135 12.47 1.78 17.70; C136 11.77 3.81 19.44; H137 11.90 3.29 20.40; H138 12.75 3.96 19.00; H139 11.34 4.79 19.65; C140 9.52 2.76 19.22; H141 8.83 2.21 18.58; H142 9.67 2.18 20.14; H143 9.05 3.70 19.50; H144 9.55 5.46 17.35; H145 11.94 4.63 16.77", "the path's end": "In2 8.46 7.09 15.48; P3 8.40 9.76 15.47; In7 10.23 2.00 14.34; In8 15.33 2.11 14.78; In10 6.01 6.22 14.41; In11 10.89 6.28 14.35; C126 8.57 6.63 18.68; H127 7.64 6.13 18.39; H128 8.67 6.57 19.76; H129 8.53 7.68 18.40; As130 12.56 1.89 15.67; C131 12.24 2.50 17.57; C132 11.27 1.56 18.26; H133 11.11 1.91 19.29; H134 10.31 1.53 17.76; H135 11.67 0.54 18.31; C136 13.59 2.52 18.29; H137 13.44 2.84 19.33; H138 14.04 1.52 18.31; H139 14.30 3.20 17.82; C140 11.66 3.91 17.50; H141 10.68 3.92 17.02; H142 11.53 4.31 18.52; H143 12.32 4.60 16.96; H144 9.42 6.14 18.22; H145 12.55 0.40 15.97"}, "notes_on_the_results": {"doubts": ["The path's start lies 0.41 eV above the adsorbed complex. No path up to it was converged, so a higher saddle may lie there. Or a much easier way may start from that complex.", "In the adsorbed complex, from which the barrier counts, the gas is bonded to In13 and not to the reacting site. By the saddle that hold has given way to In7–As130, and the value includes that change."]}, "run_times": ["relaxations with the learned potential PET-MAD and D3(BJ) (129 atoms): 41 s on 8 vCPUs (Intel Xeon).", "search for the step's paths with the learned potential PET-MAD and D3(BJ) (145 atoms): 3,969 s on 16 vCPUs (AMD EPYC).", "r²SCAN+rVV10 relaxation in our DFT code, with the learned potential PET-MAD choosing the steps, 5 runs (129 to 145 atoms): 132 to 680 s each on 16 vCPUs (AMD EPYC, Intel Xeon).", "r²SCAN+rVV10 single point in our DFT code, with a search for lower electronic states, 8 runs (129 to 145 atoms): 332 to 657 s each on 16 vCPUs (AMD EPYC 9755, Intel Xeon, Intel Xeon 6975P-C).", "r²SCAN+rVV10 relaxation of a molecule in our DFT code, with the learned potential PET-MAD choosing the steps, 2 runs (5 to 16 atoms): 36 to 47 s each on 8 vCPUs (AMD EPYC, Intel Xeon).", "r²SCAN+rVV10 single point of a molecule in our DFT code, with a search for lower electronic states, 2 runs (5 to 16 atoms): 24 to 30 s each on 8 vCPUs (AMD EPYC, Intel Xeon).", "r²SCAN+rVV10 search for saddles and their ends in our DFT code, with the learned potential PET-MAD choosing the steps (145 atoms): 2,617 s on 16 vCPUs (AMD EPYC).", "rev-vdW-DF2 single point of a molecule in our DFT code, with a search for lower electronic states, 2 runs (5 to 16 atoms): 18 to 36 s each on 8 vCPUs (AMD EPYC, Intel Xeon).", "RPBE single point of a molecule in our DFT code, with a search for lower electronic states, 2 runs (5 to 16 atoms): 15 to 21 s each on 8 vCPUs (AMD EPYC, Intel Xeon).", "HSE06-D3(BJ) single point of a molecule in our DFT code, with a search for lower electronic states, 2 runs (5 to 16 atoms): 27 to 39 s each on 8 vCPUs (AMD EPYC, Intel Xeon).", "rev-vdW-DF2 single point in our DFT code, with a search for lower electronic states (129 atoms): 256 s on 16 vCPUs (Intel Xeon).", "RPBE single point in our DFT code, with a search for lower electronic states (129 atoms): 107 s on 16 vCPUs (AMD EPYC 9R45).", "HSE06-D3(BJ) single point in our DFT code, with a search for lower electronic states (129 atoms): 1,309 s on 16 vCPUs (Intel Xeon).", "rev-vdW-DF2 single points on 4 structures in our DFT code, with a search for lower electronic states (145 atoms): 2,426 s on 16 vCPUs (Intel Xeon).", "RPBE single points on 4 structures in our DFT code, with a search for lower electronic states (145 atoms): 1,073 s on 16 vCPUs (Intel Xeon).", "HSE06-D3(BJ) single points on 4 structures in our DFT code, with a search for lower electronic states (145 atoms): 6,637 s on 16 vCPUs (AMD EPYC).", "r²SCAN+rVV10 force constants by finite differences in our DFT code, 5 runs (129 to 145 atoms): 1,770 to 3,941 s each on 16 vCPUs (AMD EPYC, Intel Xeon).", "r²SCAN+rVV10 force constants by finite differences in our DFT code, 2 runs (5 to 16 atoms): 74 to 111 s each on 8 vCPUs (AMD EPYC, Intel Xeon)."]}